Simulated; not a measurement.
{"material": "amorphous Nb₂O₅ on InGaAs₂", "family": "amorphous insulators on silicon, germanium and other cubic channels", "design": {"channel": "InGaAs2", "host": "Nb", "guest": null, "share": 0.4, "nitrogen": 0}, "what": "one periodic stack of amorphous Nb₂O₅ and InGaAs₂(001), with two interfaces", "formula": "Ga24In24Nb40As40O112", "method": "A stack is periodic, with two abrupt interfaces on InGaAs₂(001), and has no native oxide, interlayer, hydrogen or fixed charge. Both of the channel's faces end in Ga and In. The insulator has just enough extra anions to take the electrons of the faces' cut bonds. The channel is an unstrained, ordered cell of eight atoms, and not a random alloy. The insulator was melted and quenched between the faces by the learned potential PET-MAD, with every mass set to 25 u, under restraints that keep the channel whole, its back bonds free of anions, the anions apart and the film unpolarised. Then r²SCAN relaxed it for up to about eight steps at one k-point, with the channel's inner planes held, and lined up the two sides by the potentials at their atoms. The insulator's edges are medians over 6 cells of the glass alone, which PET-MAD quenched and r²SCAN relaxed. They are from PBE0 with 1/ε∞ of exact exchange, in one snapshot of PET-MAD's zero-point and 300 K vibrations. The channel's edges are HSE06's at r²SCAN's lattice, with the valence edge raised as spin–orbit coupling raises r²SCAN's. The code is our DFT code, but for the channel's lattice and spin–orbit shift and the glass's ε∞, which are VASP's.", "check_against_measurements": {"summary": "This method failed its check, against internal photoemission from one group on 12 channels and photoemission from seven groups on silicon. Between channels, a change in the insulator's conduction edge over the channel's valence edge was 0.68 eV off (root mean square), where 0.5 was allowed and predicting no change gives 0.70. A change of insulator was 0.69 eV off for electrons, against 0.64, and 0.87 for holes, against 0.92. Without silica, both were about twice as far off as predicting no change. Against internal photoemission, the conduction edges of insulators other than silica lay 0.5 eV too low on silicon, on average, and 0.5 eV too high on germanium. Barriers for holes were 0.7 eV too high on average, and Al₂O₃'s and HfO₂'s on silicon 0.9 to 2.3 eV too high. Nine of the alloy channels weren't compared, SiGe among them. The channel's gap, which the barrier for electrons subtracts, is unchecked, as are the density, the permittivity and the bonds.", "properties": {}}, "caveats": ["The potential feels no long-range field, and it sets where the ions near the interface end up, and so the interface's dipole. Melting eight pairs again in r²SCAN moved their mean barriers by up to 0.7 eV, and the standard errors leave that out.", "A stack has a gap if r²SCAN gives it over 0.3 eV at its one k-point. The others are averaged in, and the mean is unsound if they are the majority.", "By our own rule, a cell is partly crystallised if its cations' strongest Bragg peak is over half a perfect crystal's. Glassy ones have 0.15 to 0.4 of it, and some lie between.", "The hybrid's gaps of these glasses can miss those of real films by about 2 eV either way. Silica's is 9.9 eV against a measured 8.9 (Afanas'ev and Stesmans, 2000)."], "this_stack": {"electron_barrier_ev": 1.89, "hole_barrier_ev": 2.858, "r2scan_gap_at_one_k_point_ev": 1.513}, "mean_of_all_stacks": {"electron_barrier_ev": 1.499, "hole_barrier_ev": 3.249, "percent_with_a_gap": 90.0}, "partly_crystallised": false, "strongest_bragg_peak_of_the_cations": 0.305, "mean_atom_of_the_channel_faces": {"bonds_to_insulator_anions": 2.312, "bonds_to_insulator_cations": 0.188, "bonds_along_the_face": 0.0, "share_with_under_four_bonds": 0.0}, "largest_force_left_ev_angstrom": 0.144, "quench_ps": 14.4, "structure_from_learned_potential": {"lattice_angstrom": [[11.782, 0.0, 0.0], [0.0, 11.782, 0.0], [0.0, 0.0, 39.112]], "sites_fractional": [["Ga", 0.9913, 0.018, 0.3719], ["In", 0.239, 0.2288, 0.3679], ["Ga", 0.9883, 0.507, 0.3674], ["In", 0.2467, 0.729, 0.3777], ["Ga", 0.5578, 0.0404, 0.3792], ["In", 0.7669, 0.2645, 0.3824], ["Ga", 0.4807, 0.4784, 0.37], ["In", 0.7848, 0.8046, 0.3776], ["As", 0.1093, 0.3727, 0.3355], ["As", 0.4025, 0.12, 0.3395], ["As", 0.115, 0.8735, 0.3416], ["As", 0.3817, 0.6235, 0.336], ["As", 0.6253, 0.3724, 0.3399], ["As", 0.878, 0.1414, 0.3361], ["As", 0.622, 0.8868, 0.3399], ["As", 0.8814, 0.6484, 0.3376], ["Ga", 0.9993, 0.2503, 0.2988], ["In", 0.2536, 0.9973, 0.303], ["Ga", 0.0068, 0.7569, 0.3003], ["In", 0.2477, 0.4973, 0.3], ["Ga", 0.5039, 0.2526, 0.3015], ["In", 0.7516, 0.0049, 0.3002], ["Ga", 0.5028, 0.7552, 0.3018], ["In", 0.751, 0.5049, 0.302], ["As", 0.1151, 0.125, 0.2636], ["As", 0.385, 0.375, 0.2636], ["As", 0.1151, 0.625, 0.2636], ["As", 0.385, 0.875, 0.2636], ["As", 0.6151, 0.125, 0.2636], ["As", 0.885, 0.375, 0.2636], ["As", 0.6151, 0.625, 0.2636], ["As", 0.885, 0.875, 0.2636], ["Ga", 0.0, 0.0, 0.2259], ["In", 0.25, 0.25, 0.2259], ["Ga", 0.0, 0.5, 0.2259], ["In", 0.25, 0.75, 0.2259], ["Ga", 0.5, 0.0, 0.2259], ["In", 0.75, 0.25, 0.2259], ["Ga", 0.5, 0.5, 0.2259], ["In", 0.75, 0.75, 0.2259], ["As", 0.1151, 0.375, 0.1883], ["As", 0.385, 0.125, 0.1883], ["As", 0.1151, 0.875, 0.1883], ["As", 0.385, 0.625, 0.1883], ["As", 0.6151, 0.375, 0.1883], ["As", 0.885, 0.125, 0.1883], ["As", 0.6151, 0.875, 0.1883], ["As", 0.885, 0.625, 0.1883], ["Ga", 0.0, 0.25, 0.1506], ["In", 0.25, 0.0, 0.1506], ["Ga", 0.0, 0.75, 0.1506], ["In", 0.25, 0.5, 0.1506], ["Ga", 0.5, 0.25, 0.1506], ["In", 0.75, 0.0, 0.1506], ["Ga", 0.5, 0.75, 0.1506], ["In", 0.75, 0.5, 0.1506], ["As", 0.1151, 0.125, 0.113], ["As", 0.385, 0.375, 0.113], ["As", 0.1151, 0.625, 0.113], ["As", 0.385, 0.875, 0.113], ["As", 0.6151, 0.125, 0.113], ["As", 0.885, 0.375, 0.113], ["As", 0.6151, 0.625, 0.113], ["As", 0.885, 0.875, 0.113], ["Ga", 0.9912, 0.0065, 0.0772], ["In", 0.2504, 0.2504, 0.0748], ["Ga", 0.9981, 0.5001, 0.0783], ["In", 0.2539, 0.7476, 0.0756], ["Ga", 0.4949, 0.0042, 0.0752], ["In", 0.7516, 0.2481, 0.0736], ["Ga", 0.4985, 0.5013, 0.0751], ["In", 0.7425, 0.7581, 0.0743], ["As", 0.1122, 0.3865, 0.0407], ["As", 0.3805, 0.1229, 0.0387], ["As", 0.1014, 0.8709, 0.0438], ["As", 0.3848, 0.6278, 0.0336], ["As", 0.6116, 0.3794, 0.0372], ["As", 0.8812, 0.1152, 0.0344], ["As", 0.6138, 0.8887, 0.0352], ["As", 0.8729, 0.6122, 0.0414], ["Ga", 0.9948, 0.2624, 0.0049], ["In", 0.2306, 0.9843, 0.0045], ["Ga", 0.9992, 0.7279, 0.0101], ["In", 0.2246, 0.5225, 0.9996], ["Ga", 0.5111, 0.2539, 0.9958], ["In", 0.7267, 0.019, 0.9887], ["Ga", 0.4819, 0.7754, 0.9985], ["In", 0.7299, 0.5197, 0.9986], ["O", 0.4766, 0.9811, 0.4154], ["O", 0.8021, 0.8358, 0.6306], ["O", 0.6205, 0.3036, 0.963], ["O", 0.1527, 0.9031, 0.9574], ["O", 0.0374, 0.1633, 0.4829], ["Nb", 0.0017, 0.6589, 0.8662], ["Nb", 0.4514, 0.1743, 0.8761], ["O", 0.289, 0.8637, 0.8767], ["O", 0.6626, 0.0848, 0.7286], ["Nb", 0.5474, 0.9796, 0.7104], ["O", 0.1115, 0.5789, 0.392], ["O", 0.0004, 0.9312, 0.6284], ["O", 0.1147, 0.2267, 0.9755], ["O", 0.4879, 0.7442, 0.9501], ["O", 0.3819, 0.4746, 0.9119], ["O", 0.6742, 0.9418, 0.4495], ["Nb", 0.7597, 0.9608, 0.6541], ["O", 0.2052, 0.2957, 0.9054], ["Nb", 0.8552, 0.8834, 0.8125], ["O", 0.6967, 0.9098, 0.579], ["O", 0.5994, 0.9763, 0.665], ["O", 0.212, 0.4297, 0.955], ["O", 0.3199, 0.7638, 0.8125], ["O", 0.8879, 0.5369, 0.8722], ["O", 0.9542, 0.7807, 0.9677], ["O", 0.3617, 0.086, 0.8507], ["O", 0.2406, 0.0341, 0.656], ["Nb", 0.3229, 0.9089, 0.832], ["Nb", 0.7489, 0.6097, 0.5144], ["Nb", 0.2795, 0.603, 0.8187], ["O", 0.2286, 0.8024, 0.4247], ["O", 0.6837, 0.7205, 0.4126], ["Nb", 0.5391, 0.6865, 0.426], ["O", 0.5097, 0.7684, 0.47], ["O", 0.0375, 0.7719, 0.8991], ["Nb", 0.4667, 0.4596, 0.5122], ["Nb", 0.4265, 0.032, 0.9532], ["O", 0.4504, 0.9479, 0.9143], ["O", 0.122, 0.6602, 0.9849], ["O", 0.9049, 0.7466, 0.8392], ["O", 0.2548, 0.2324, 0.4254], ["O", 0.0968, 0.1716, 0.781], ["O", 0.9896, 0.959, 0.8129], ["O", 0.2006, 0.8402, 0.5975], ["O", 0.0063, 0.4626, 0.5503], ["Nb", 0.0205, 0.3356, 0.5216], ["O", 0.3577, 0.9147, 0.4762], ["O", 0.5503, 0.0975, 0.9758], ["O", 0.4135, 0.6606, 0.8798], ["O", 0.7392, 0.9057, 0.8512], ["O", 0.4957, 0.9122, 0.8324], ["O", 0.7537, 0.5479, 0.4666], ["O", 0.9204, 0.6313, 0.5086], ["O", 0.1498, 0.0266, 0.4433], ["O", 0.0685, 0.3503, 0.4321], ["O", 0.0418, 0.9579, 0.5642], ["O", 0.9955, 0.189, 0.5447], ["O", 0.2835, 0.4886, 0.4278], ["O", 0.1848, 0.8387, 0.6772], ["Nb", 0.0793, 0.0314, 0.7734], ["O", 0.7619, 0.6675, 0.9138], ["O", 0.7399, 0.3353, 0.4327], ["O", 0.5135, 0.7646, 0.5435], ["O", 0.2579, 0.7108, 0.9308], ["Nb", 0.397, 0.7673, 0.5086], ["Nb", 0.6247, 0.2517, 0.4606], ["O", 0.7934, 0.5676, 0.5584], ["O", 0.1288, 0.9606, 0.5099], ["Nb", 0.8089, 0.0292, 0.444], ["O", 0.1876, 0.9891, 0.7359], ["Nb", 0.2924, 0.9739, 0.7009], ["Nb", 0.8579, 0.451, 0.4467], ["O", 0.6019, 0.5583, 0.5174], ["O", 0.7077, 0.8938, 0.9501], ["O", 0.8506, 0.9985, 0.5439], ["Nb", 0.3672, 0.3439, 0.4303], ["Nb", 0.1288, 0.4983, 0.4345], ["O", 0.975, 0.5656, 0.4464], ["O", 0.8794, 0.326, 0.9797], ["O", 0.9204, 0.1513, 0.4244], ["O", 0.5889, 0.0923, 0.8767], ["O", 0.9371, 0.0281, 0.749], ["Nb", 0.9516, 0.6122, 0.5701], ["Nb", 0.219, 0.4576, 0.9039], ["O", 0.2213, 0.7676, 0.5009], ["Nb", 0.7666, 0.2854, 0.9471], ["O", 0.3697, 0.2999, 0.9804], ["O", 0.8294, 0.96, 0.6955], ["Nb", 0.6601, 0.7521, 0.9396], ["O", 0.4265, 0.4082, 0.5507], ["O", 0.4092, 0.0778, 0.7135], ["Nb", 0.1709, 0.8537, 0.5491], ["Nb", 0.2479, 0.2574, 0.9525], ["O", 0.9046, 0.9874, 0.4785], ["Nb", 0.0735, 0.178, 0.437], ["O", 0.8783, 0.9415, 0.4008], ["O", 0.4023, 0.1789, 0.9217], ["O", 0.3852, 0.6115, 0.5068], ["O", 0.7815, 0.1309, 0.9504], ["O", 0.2757, 0.089, 0.9617], ["Nb", 0.7766, 0.9811, 0.7462], ["O", 0.0469, 0.7994, 0.4652], ["Nb", 0.5984, 0.929, 0.8674], ["O", 0.596, 0.3477, 0.4954], ["O", 0.3896, 0.9074, 0.9834], ["O", 0.8172, 0.0511, 0.6193], ["Nb", 0.0626, 0.6772, 0.4936], ["O", 0.3707, 0.3712, 0.3802], ["O", 0.087, 0.708, 0.5446], ["O", 0.122, 0.6427, 0.8373], ["O", 0.7775, 0.3376, 0.9004], ["Nb", 0.7623, 0.5032, 0.8997], ["O", 0.2139, 0.9718, 0.8062], ["O", 0.7628, 0.4786, 0.9478], ["O", 0.4121, 0.8714, 0.7034], ["O", 0.2429, 0.5473, 0.7806], ["O", 0.0986, 0.125, 0.3872], ["O", 0.6353, 0.8787, 0.7354], ["O", 0.6777, 0.116, 0.4006], ["O", 0.6166, 0.5107, 0.8794], ["O", 0.0933, 0.5495, 0.9012], ["Nb", 0.3819, 0.7716, 0.9094], ["Nb", 0.1947, 0.8907, 0.4615], ["Nb", 0.8793, 0.9205, 0.5901], ["O", 0.8835, 0.4338, 0.3957], ["O", 0.1542, 0.3493, 0.505], ["O", 0.5688, 0.9681, 0.5121], ["O", 0.3263, 0.8706, 0.544], ["O", 0.7455, 0.1493, 0.4708], ["O", 0.5816, 0.7978, 0.8943], ["Nb", 0.1516, 0.9122, 0.6386], ["O", 0.4394, 0.5443, 0.8244], ["O", 0.9086, 0.3736, 0.4859], ["Nb", 0.0958, 0.7702, 0.9449], ["O", 0.4686, 0.3246, 0.8602], ["O", 0.8349, 0.8283, 0.7697], ["Nb", 0.5129, 0.9729, 0.4612], ["O", 0.5168, 0.2896, 0.4251], ["O", 0.7339, 0.7673, 0.5127], ["Nb", 0.9851, 0.0463, 0.5227], ["O", 0.5151, 0.1259, 0.4686], ["O", 0.8989, 0.7745, 0.5733], ["O", 0.3832, 0.3788, 0.4771], ["O", 0.443, 0.7521, 0.3977], ["Nb", 0.6381, 0.8636, 0.5391], ["O", 0.7631, 0.0127, 0.7929], ["O", 0.2701, 0.4807, 0.8575], ["O", 0.1602, 0.5642, 0.4784], ["O", 0.66, 0.6753, 0.9819], ["O", 0.9834, 0.5889, 0.6118], ["Nb", 0.4578, 0.4882, 0.8683], ["O", 0.516, 0.5325, 0.4144]]}, "structure_after_r2scan": {"lattice_angstrom": [[11.782, 0.0, 0.0], [0.0, 11.782, 0.0], [0.0, 0.0, 39.112]], "sites_fractional": [["Ga", 0.9856, 0.0206, 0.3796], ["In", 0.2451, 0.2248, 0.368], ["Ga", 0.9922, 0.5063, 0.3669], ["In", 0.2209, 0.7199, 0.3766], ["Ga", 0.5506, 0.0238, 0.3801], ["In", 0.7422, 0.2464, 0.3791], ["Ga", 0.48, 0.4759, 0.3687], ["In", 0.7827, 0.7832, 0.3793], ["As", 0.1126, 0.3691, 0.3364], ["As", 0.4031, 0.1106, 0.339], ["As", 0.105, 0.8751, 0.3428], ["As", 0.3792, 0.6272, 0.3389], ["As", 0.6227, 0.3717, 0.3373], ["As", 0.881, 0.1357, 0.3385], ["As", 0.6235, 0.8745, 0.3414], ["As", 0.8834, 0.643, 0.3363], ["Ga", 0.9985, 0.2489, 0.2997], ["In", 0.2494, 0.9926, 0.3035], ["Ga", 0.0058, 0.7569, 0.2999], ["In", 0.2494, 0.4987, 0.3008], ["Ga", 0.5002, 0.2479, 0.301], ["In", 0.7503, 0.0009, 0.3018], ["Ga", 0.5017, 0.7532, 0.3024], ["In", 0.7526, 0.5038, 0.3011], ["As", 0.1151, 0.125, 0.2636], ["As", 0.385, 0.375, 0.2636], ["As", 0.1151, 0.625, 0.2636], ["As", 0.385, 0.875, 0.2636], ["As", 0.6151, 0.125, 0.2636], ["As", 0.885, 0.375, 0.2636], ["As", 0.6151, 0.625, 0.2636], ["As", 0.885, 0.875, 0.2636], ["Ga", 0.0, 0.0, 0.2259], ["In", 0.25, 0.25, 0.2259], ["Ga", 0.0, 0.5, 0.2259], ["In", 0.25, 0.75, 0.2259], ["Ga", 0.5, 0.0, 0.2259], ["In", 0.75, 0.25, 0.2259], ["Ga", 0.5, 0.5, 0.2259], ["In", 0.75, 0.75, 0.2259], ["As", 0.1151, 0.375, 0.1883], ["As", 0.385, 0.125, 0.1883], ["As", 0.1151, 0.875, 0.1883], ["As", 0.385, 0.625, 0.1883], ["As", 0.6151, 0.375, 0.1883], ["As", 0.885, 0.125, 0.1883], ["As", 0.6151, 0.875, 0.1883], ["As", 0.885, 0.625, 0.1883], ["Ga", 0.0, 0.25, 0.1506], ["In", 0.25, 0.0, 0.1506], ["Ga", 0.0, 0.75, 0.1506], ["In", 0.25, 0.5, 0.1506], ["Ga", 0.5, 0.25, 0.1506], ["In", 0.75, 0.0, 0.1506], ["Ga", 0.5, 0.75, 0.1506], ["In", 0.75, 0.5, 0.1506], ["As", 0.1151, 0.125, 0.113], ["As", 0.385, 0.375, 0.113], ["As", 0.1151, 0.625, 0.113], ["As", 0.385, 0.875, 0.113], ["As", 0.6151, 0.125, 0.113], ["As", 0.885, 0.375, 0.113], ["As", 0.6151, 0.625, 0.113], ["As", 0.885, 0.875, 0.113], ["Ga", 0.9922, 0.0062, 0.0768], ["In", 0.2543, 0.2464, 0.0741], ["Ga", 0.0016, 0.4982, 0.0782], ["In", 0.2534, 0.7473, 0.075], ["Ga", 0.5009, 0.9998, 0.0745], ["In", 0.7499, 0.2476, 0.0738], ["Ga", 0.4978, 0.5046, 0.0756], ["In", 0.7452, 0.7535, 0.0739], ["As", 0.1133, 0.3824, 0.0403], ["As", 0.3824, 0.1127, 0.0367], ["As", 0.1027, 0.872, 0.0422], ["As", 0.3837, 0.6246, 0.0334], ["As", 0.6119, 0.3843, 0.0388], ["As", 0.8745, 0.1087, 0.0353], ["As", 0.6155, 0.8796, 0.034], ["As", 0.8793, 0.6101, 0.0412], ["Ga", 0.9832, 0.2606, 0.0077], ["In", 0.2294, 0.9728, 0.999], ["Ga", 0.0057, 0.7242, 0.0088], ["In", 0.2286, 0.5146, 0.9981], ["Ga", 0.4958, 0.259, 0.0026], ["In", 0.7334, 0.9974, 0.9865], ["Ga", 0.4757, 0.7735, 0.9975], ["In", 0.7458, 0.5048, 0.9988], ["O", 0.4814, 0.9587, 0.4178], ["O", 0.8196, 0.7667, 0.63], ["O", 0.6117, 0.2658, 0.9691], ["O", 0.1563, 0.8947, 0.9527], ["O", 0.0434, 0.1345, 0.4836], ["Nb", 0.0056, 0.6271, 0.8655], ["Nb", 0.4618, 0.1486, 0.8706], ["O", 0.292, 0.835, 0.8763], ["O", 0.6829, 0.0222, 0.7171], ["Nb", 0.5536, 0.9129, 0.7104], ["O", 0.1112, 0.5764, 0.3934], ["O", 0.0161, 0.8779, 0.6308], ["O", 0.1025, 0.2193, 0.9777], ["O", 0.4979, 0.7284, 0.9512], ["O", 0.3874, 0.4448, 0.9094], ["O", 0.6904, 0.9079, 0.4502], ["Nb", 0.7698, 0.8767, 0.6582], ["O", 0.2061, 0.2716, 0.9074], ["Nb", 0.8584, 0.851, 0.8123], ["O", 0.7199, 0.8692, 0.5807], ["O", 0.6073, 0.8721, 0.6665], ["O", 0.2098, 0.4226, 0.9531], ["O", 0.319, 0.7381, 0.8114], ["O", 0.8902, 0.5077, 0.8731], ["O", 0.9626, 0.7691, 0.9655], ["O", 0.3672, 0.0569, 0.8472], ["O", 0.2548, 0.9755, 0.6563], ["Nb", 0.3233, 0.8826, 0.832], ["Nb", 0.7711, 0.5741, 0.5169], ["Nb", 0.2789, 0.5782, 0.8156], ["O", 0.2517, 0.7892, 0.424], ["O", 0.7185, 0.6762, 0.4163], ["Nb", 0.5693, 0.653, 0.4281], ["O", 0.5256, 0.7344, 0.4714], ["O", 0.0449, 0.7434, 0.8972], ["Nb", 0.4888, 0.4276, 0.5132], ["Nb", 0.4337, 0.0161, 0.9475], ["O", 0.4589, 0.922, 0.91], ["O", 0.1288, 0.6549, 0.985], ["O", 0.9088, 0.7172, 0.8392], ["O", 0.2726, 0.2233, 0.4265], ["O", 0.1028, 0.1393, 0.7777], ["O", 0.9885, 0.9345, 0.8116], ["O", 0.215, 0.7827, 0.5979], ["O", 0.0376, 0.4287, 0.5468], ["Nb", 0.0466, 0.2981, 0.5188], ["O", 0.3779, 0.8852, 0.4787], ["O", 0.5635, 0.0463, 0.9686], ["O", 0.4173, 0.6335, 0.88], ["O", 0.7409, 0.8736, 0.85], ["O", 0.4968, 0.8764, 0.8325], ["O", 0.7705, 0.5136, 0.4692], ["O", 0.9361, 0.6099, 0.5097], ["O", 0.1872, 0.0123, 0.4473], ["O", 0.0737, 0.326, 0.4317], ["O", 0.0706, 0.922, 0.5671], ["O", 0.0341, 0.1581, 0.5463], ["O", 0.2884, 0.4688, 0.4217], ["O", 0.1975, 0.7823, 0.6787], ["Nb", 0.0832, 0.9984, 0.7723], ["O", 0.7672, 0.6399, 0.9139], ["O", 0.7615, 0.3048, 0.4311], ["O", 0.5257, 0.728, 0.5476], ["O", 0.2674, 0.6938, 0.9323], ["Nb", 0.4152, 0.7339, 0.5105], ["Nb", 0.6412, 0.2169, 0.4584], ["O", 0.8225, 0.5272, 0.5597], ["O", 0.1458, 0.9262, 0.511], ["Nb", 0.8341, 0.9893, 0.4489], ["O", 0.1947, 0.9454, 0.7367], ["Nb", 0.2993, 0.9187, 0.7023], ["Nb", 0.8733, 0.4202, 0.4469], ["O", 0.6249, 0.5187, 0.5224], ["O", 0.7264, 0.8741, 0.9471], ["O", 0.8802, 0.9769, 0.552], ["Nb", 0.3873, 0.3343, 0.4281], ["Nb", 0.1373, 0.4752, 0.4324], ["O", 0.9954, 0.5424, 0.4522], ["O", 0.8642, 0.3313, 0.9843], ["O", 0.9532, 0.0924, 0.4257], ["O", 0.5964, 0.0643, 0.8708], ["O", 0.942, 0.9939, 0.746], ["Nb", 0.982, 0.5727, 0.5687], ["Nb", 0.225, 0.4315, 0.9018], ["O", 0.2431, 0.7352, 0.5002], ["Nb", 0.7563, 0.2718, 0.9509], ["O", 0.3601, 0.2998, 0.982], ["O", 0.8403, 0.8579, 0.6996], ["Nb", 0.6714, 0.7325, 0.9402], ["O", 0.4422, 0.3616, 0.549], ["O", 0.4221, 0.0199, 0.7111], ["Nb", 0.1885, 0.8137, 0.5498], ["Nb", 0.2363, 0.2479, 0.9556], ["O", 0.9201, 0.9462, 0.4853], ["Nb", 0.104, 0.1549, 0.4397], ["O", 0.8788, 0.9127, 0.403], ["O", 0.4249, 0.1544, 0.9166], ["O", 0.405, 0.5794, 0.5112], ["O", 0.7974, 0.1228, 0.954], ["O", 0.2835, 0.0881, 0.9601], ["Nb", 0.7889, 0.9352, 0.7439], ["O", 0.0712, 0.7712, 0.4644], ["Nb", 0.6006, 0.8972, 0.8666], ["O", 0.6125, 0.3134, 0.493], ["O", 0.3827, 0.895, 0.9797], ["O", 0.8265, 0.986, 0.6288], ["Nb", 0.0796, 0.6427, 0.4907], ["O", 0.3878, 0.3515, 0.3778], ["O", 0.1111, 0.6666, 0.5425], ["O", 0.1213, 0.6098, 0.8347], ["O", 0.773, 0.3144, 0.9037], ["Nb", 0.7588, 0.4796, 0.8992], ["O", 0.209, 0.9428, 0.8076], ["O", 0.7338, 0.4571, 0.9477], ["O", 0.4132, 0.8111, 0.708], ["O", 0.2476, 0.5251, 0.7767], ["O", 0.1162, 0.1152, 0.3897], ["O", 0.6295, 0.8368, 0.7433], ["O", 0.6671, 0.103, 0.401], ["O", 0.6185, 0.4865, 0.8762], ["O", 0.1002, 0.5243, 0.8988], ["Nb", 0.3919, 0.7478, 0.909], ["Nb", 0.2193, 0.8664, 0.4631], ["Nb", 0.8979, 0.8757, 0.5936], ["O", 0.8979, 0.441, 0.3987], ["O", 0.1768, 0.3111, 0.4993], ["O", 0.5818, 0.9273, 0.5138], ["O", 0.3423, 0.8378, 0.5456], ["O", 0.77, 0.1181, 0.4688], ["O", 0.5866, 0.7666, 0.8944], ["Nb", 0.1678, 0.8532, 0.6392], ["O", 0.4402, 0.5247, 0.822], ["O", 0.9267, 0.3425, 0.4863], ["Nb", 0.1039, 0.7568, 0.9426], ["O", 0.4735, 0.3011, 0.8557], ["O", 0.8457, 0.7889, 0.7701], ["Nb", 0.5323, 0.9387, 0.4617], ["O", 0.5323, 0.2655, 0.4253], ["O", 0.7449, 0.731, 0.5156], ["Nb", 0.0092, 0.0143, 0.5267], ["O", 0.5413, 0.0921, 0.4709], ["O", 0.9276, 0.7379, 0.5732], ["O", 0.4028, 0.3763, 0.474], ["O", 0.4983, 0.7328, 0.398], ["Nb", 0.6493, 0.8252, 0.5421], ["O", 0.7668, 0.9752, 0.7898], ["O", 0.274, 0.4547, 0.8551], ["O", 0.1871, 0.536, 0.4754], ["O", 0.68, 0.6637, 0.9825], ["O", 0.0191, 0.5522, 0.6102], ["Nb", 0.4597, 0.4631, 0.865], ["O", 0.5211, 0.5037, 0.4148]]}, "definitions": "The barrier for holes is the channel's valence edge less the insulator's, and that for electrons is the insulator's conduction edge less the channel's. By our own rule, the glass's valence edge passes over one filled level for every 20 anions, which in oxides usually puts it 0.2 to 0.7 eV under the highest, and with nitrogen can put it further. Its conduction edge passes over up to as many empty levels that are spread over fewer than ten atoms.", "run_times": ["r²SCAN and HSE06 on the channel's crystal in our DFT code (8 atoms): 279 s on 16 vCPUs (AMD EPYC).", "melt, quench and vibrations of the glass with PET-MAD, 6 runs (98 atoms): 1,696 to 1,790 s each on 4 vCPUs (Intel Xeon).", "r²SCAN relaxation of the glass in our DFT code, 6 runs (98 atoms): 217 to 749 s each on 16 vCPUs (AMD EPYC, Intel Xeon).", "levels of the glass in our DFT code, once with HSE06 and twice with dielectric-dependent PBE0, 6 runs (98 atoms): 242 to 459 s each on 16 vCPUs (AMD EPYC).", "melt and quench of the insulator on the channel with PET-MAD, 10 runs (240 atoms): 954 to 1,550 s each on 16 vCPUs (AMD EPYC, Intel Xeon).", "r²SCAN relaxation of the stack in our DFT code, 10 runs (240 atoms): 409 to 999 s each on 16 vCPUs (AMD EPYC, Intel Xeon)."]}